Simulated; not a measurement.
{"formula": "Cs2LiAlCl6", "space_group": "P-3m1", "property": "band gap", "method": {"name": "HSE06, without phonons or spin–orbit coupling, but for the values that name the coupling", "program": "dft"}, "structure": {"cell": {"a": 7.105, "c": 5.97}, "sites": [["Cs", "2d", "1/3", "2/3", 0.2391], ["Li", "1a", 0, 0, 0], ["Al", "1b", 0, 0, 0.5], ["Cl", "6i", 0.1542, 0.8458, 0.7286]], "relaxed_in": "r²SCAN+rVV10", "starting_structure": "a calculated one, made by putting other elements into a structure from the Materials Project or the Crystallography Open Database and relaxing it with the learned potential PET-OMat"}, "values": {"band_gap_eV": 6.24, "gap_type": "direct", "valence_top_at": "Γ", "conduction_bottom_at": "Γ", "least_direct_gap_eV": 6.24, "band_gap_with_spin_orbit_eV": 6.24}, "ground_state": {"method": "r²SCAN+rVV10", "program": "dft", "energy_above_hull_meV_per_atom": 0, "band_gap_eV": 5.5, "magnetic_order": "none"}, "notes_on_the_results": {"notes": ["Spin–orbit coupling doesn't change the gap in r²SCAN on this structure, and so is taken not to change HSE06's."], "on_the_method": {"known_error": "In our tests on 19 halides to which it gave over 6 eV, HSE06 was 2 eV narrower than the measured gap on average."}}, "run_times": {"this_property": ["HSE06 single point with band energies (10 atoms, 36 k-points, bands at 2 k-points): 10 s on 16 vCPUs (AMD EPYC).", "r²SCAN single point, 2 runs (10 atoms): 9 s (48 k-points) and 10 s (189 k-points) on 4 vCPUs (Intel Xeon).", "r²SCAN single point with band energies, 2 runs (10 atoms, 48 k-points): 6 s (bands at 7 k-points) and 13 s (bands at 54 k-points) on 4 vCPUs (Intel Xeon).", "r²SCAN+SOC single point with band energies (10 atoms, 48 k-points, with a search for the band edges over many further k-points): 7 s on 16 vCPUs (Intel Xeon).", "Together these used 7.1 vCPU-minutes.", "Of these, the runs added for a study of the band edges with spin–orbit coupling (methods run: r²SCAN, r²SCAN+SOC) used 4.4 vCPU-minutes.", "A calculation may also rest on runs that weren't added for it."]}}